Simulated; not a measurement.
{"series": "The ions of CoOBrₙ, in the gas", "what_changes": "the number of Br ligands, n", "about": "These values are gathered from the members' own records, and the series may have further members that aren't given here. A pair of members is compared in the methods that have both. The methods disagree on it if two put it in opposite orders, each by more than any stated margin, and it's otherwise too close to tell if one is within that margin. Signs are counted likewise. A percentage is null where the mean size is within the margin. Agreement between methods doesn't show that they're right.", "quantities": [{"quantity": "the vertical ionisation energy, in eV", "methods_and_checks": ["Single points in PySCF, in a triple-zeta basis with diffuse functions (quadruple zeta for CCSD(T)), on ωB97X-D3(BJ) structures, with a shared spin–orbit shift and, unless the value is vertical, zero-point energy. A member may never have been made. The check that follows covers only the members that are marked as within it. On 24 measured vertical ionisation energies of transition metals' compounds (d⁰ and d¹⁰ halides and oxides, metallocenes and two carbonyls), ωB97M-V is off by a mean of 0.22 eV (2.3%), which passes the limit of 5% that was set beforehand, as do its trends."], "members": [{"member": "CoO", "note": "In the reference determinant of B2GP-PLYP-D3(BJ), CoO is a mixture of spins (⟨S²⟩ is 4.24, against 3.75 for a pure quartet), which makes B2GP-PLYP-D3(BJ) less sure.", "ωB97M-V": 8.7, "PBE0-D3(BJ)": 8.59, "r²SCAN-D4": 8.66, "B2GP-PLYP-D3(BJ)": 8.07, "CCSD(T)": 8.69}, {"member": "CoOBr", "note": "The double hybrid lies 0.83 eV outside the other functionals' range for this value. Either side may be wrong, as where one determinant describes a species badly. In ωB97M-V, CoOBr⁺ at the neutral's structure is a mixture of spins (⟨S²⟩ is 4.66, against 3.75 for a pure quartet), and no energy is corrected for that.", "ωB97M-V": 10.5, "PBE0-D3(BJ)": 10.5, "r²SCAN-D4": 10.36, "B2GP-PLYP-D3(BJ)": 11.33, "CCSD(T)": 10.59}, {"member": "CoOBr2", "note": "In ωB97M-V, CoOBr2⁺ at the neutral's structure is a mixture of spins (⟨S²⟩ is 3.40, against 2.00 for a pure triplet), and no energy is corrected for that.", "ωB97M-V": 10.74, "PBE0-D3(BJ)": 10.63, "r²SCAN-D4": 10.26, "B2GP-PLYP-D3(BJ)": 10.96, "CCSD(T)": 10.93}], "agreement": {"margin": 0.05, "all methods": {"on_each_member's_sign": {"agree": 3, "disagree": 0}, "on_each_pair's_order": {"agree": 2, "disagree": 1}}, "PBE0-D3(BJ) against ωB97M-V": {"on_each_member's_sign": {"agree": 3, "disagree": 0}, "on_each_pair's_order": {"agree": 3, "disagree": 0}, "mean_difference": -0.0733, "mean_absolute_difference_as_percent_of_the_mean_size": 0.7, "mean_absolute_difference_in_changes_between_members_as_percent_of_their_mean_size": 5.4}, "r²SCAN-D4 against ωB97M-V": {"on_each_member's_sign": {"agree": 3, "disagree": 0}, "on_each_pair's_order": {"agree": 2, "disagree": 1}, "mean_difference": -0.22, "mean_absolute_difference_as_percent_of_the_mean_size": 2.2, "mean_absolute_difference_in_changes_between_members_as_percent_of_their_mean_size": 21.6}, "B2GP-PLYP-D3(BJ) against ωB97M-V": {"on_each_member's_sign": {"agree": 3, "disagree": 0}, "on_each_pair's_order": {"agree": 2, "disagree": 1}, "mean_difference": 0.14, "mean_absolute_difference_as_percent_of_the_mean_size": 5.6, "mean_absolute_difference_in_changes_between_members_as_percent_of_their_mean_size": 71.6}, "CCSD(T) against ωB97M-V": {"on_each_member's_sign": {"agree": 3, "disagree": 0}, "on_each_pair's_order": {"agree": 3, "disagree": 0}, "mean_difference": 0.09, "mean_absolute_difference_as_percent_of_the_mean_size": 1.0, "mean_absolute_difference_in_changes_between_members_as_percent_of_their_mean_size": 9.8}}}, {"quantity": "the adiabatic ionisation energy, in eV", "methods_and_checks": ["Single points in PySCF, in a triple-zeta basis with diffuse functions (quadruple zeta for CCSD(T)), on ωB97X-D3(BJ) structures, with a shared spin–orbit shift and, unless the value is vertical, zero-point energy. A member may never have been made. Each ion has the lowest form that any start reached. Other isomers weren't searched for, and may lie lower. The check that follows covers only the members that are marked as within it. On 23 measured adiabatic ionisation energies of transition metals' compounds (small oxides, carbonyls, Cp compounds and three monofluorides), ωB97M-V is off by a mean of 0.22 eV (2.9%), which passes the limit of 5% that was set beforehand, as do its trends."], "members": [{"member": "CoO", "note": "In the reference determinant of B2GP-PLYP-D3(BJ), CoO is a mixture of spins (⟨S²⟩ is 4.24, against 3.75 for a pure quartet), which makes B2GP-PLYP-D3(BJ) less sure.", "ωB97M-V": 8.7, "PBE0-D3(BJ)": 8.59, "r²SCAN-D4": 8.66, "B2GP-PLYP-D3(BJ)": 8.08, "CCSD(T)": 8.69}, {"member": "CoOBr", "note": "CoOBr⁺ has 1 new O–Br contact at a bonding distance (1.81 Å). So this value isn't comparable with an intact ion's. ωB97M-V is 0.45 eV from CCSD(T) for this value, so the main value is unsure.", "ωB97M-V": 9.96, "PBE0-D3(BJ)": 10.14, "r²SCAN-D4": 10.6, "B2GP-PLYP-D3(BJ)": 10.59, "CCSD(T)": 10.41}, {"member": "CoOBr2", "note": "CoOBr2⁺ has 1 new O–Br contact at a bonding distance (1.70 Å). So this value isn't comparable with an intact ion's. ωB97M-V is 0.76 eV from CCSD(T) for this value, so the main value is unsure. CCSD(T) is unsure, since its triples move it by 0.90 eV for this value.", "ωB97M-V": 9.05, "PBE0-D3(BJ)": 9.23, "r²SCAN-D4": 9.99, "B2GP-PLYP-D3(BJ)": 8.87, "CCSD(T)": 9.81}], "agreement": {"margin": 0.05, "all methods": {"on_each_member's_sign": {"agree": 3, "disagree": 0}, "on_each_pair's_order": {"agree": 3, "disagree": 0}}, "PBE0-D3(BJ) against ωB97M-V": {"on_each_member's_sign": {"agree": 3, "disagree": 0}, "on_each_pair's_order": {"agree": 3, "disagree": 0}, "mean_difference": 0.0833, "mean_absolute_difference_as_percent_of_the_mean_size": 1.7, "mean_absolute_difference_in_changes_between_members_as_percent_of_their_mean_size": 23.0}, "r²SCAN-D4 against ωB97M-V": {"on_each_member's_sign": {"agree": 3, "disagree": 0}, "on_each_pair's_order": {"agree": 3, "disagree": 0}, "mean_difference": 0.513, "mean_absolute_difference_as_percent_of_the_mean_size": 5.8, "mean_absolute_difference_in_changes_between_members_as_percent_of_their_mean_size": 77.8}, "B2GP-PLYP-D3(BJ) against ωB97M-V": {"on_each_member's_sign": {"agree": 3, "disagree": 0}, "on_each_pair's_order": {"agree": 3, "disagree": 0}, "mean_difference": -0.0567, "mean_absolute_difference_as_percent_of_the_mean_size": 5.2, "mean_absolute_difference_in_changes_between_members_as_percent_of_their_mean_size": 99.2}, "CCSD(T) against ωB97M-V": {"on_each_member's_sign": {"agree": 3, "disagree": 0}, "on_each_pair's_order": {"agree": 3, "disagree": 0}, "mean_difference": 0.4, "mean_absolute_difference_as_percent_of_the_mean_size": 4.4, "mean_absolute_difference_in_changes_between_members_as_percent_of_their_mean_size": 61.1}}}, {"quantity": "the adiabatic electron affinity, in eV", "methods_and_checks": ["Single points in PySCF, in a triple-zeta basis with diffuse functions (quadruple zeta for CCSD(T)), on ωB97X-D3(BJ) structures, with a shared spin–orbit shift and, unless the value is vertical, zero-point energy. A member may never have been made. Each ion has the lowest form that any start reached. Other isomers weren't searched for, and may lie lower. The check that follows covers only the members that are marked as within it. On 36 measured adiabatic electron affinities of transition metals' compounds (mostly oxides and carbonyls, with only two halides), ωB97M-V is off by a mean of 0.20 eV (9.8%), which passes the limit of 12% that was set beforehand, as do its trends."], "members": [{"member": "CoO", "note": "In the reference determinant of B2GP-PLYP-D3(BJ), CoO is a mixture of spins (⟨S²⟩ is 4.24, against 3.75 for a pure quartet), which makes B2GP-PLYP-D3(BJ) less sure. The triplet of CoO⁻ lies too close to its quintet to be sure of its spin.", "ωB97M-V": 1.51, "PBE0-D3(BJ)": 1.56, "r²SCAN-D4": 1.58, "B2GP-PLYP-D3(BJ)": 1.95, "CCSD(T)": 1.56}, {"member": "CoOBr", "ωB97M-V": 2.98, "PBE0-D3(BJ)": 2.72, "r²SCAN-D4": 2.64, "B2GP-PLYP-D3(BJ)": 2.55, "CCSD(T)": 2.84}, {"member": "CoOBr2", "note": "The double hybrid lies 0.65 eV outside the other functionals' range for this value. Either side may be wrong, as where one determinant describes a species badly.", "ωB97M-V": 4.74, "PBE0-D3(BJ)": 4.44, "r²SCAN-D4": 3.92, "B2GP-PLYP-D3(BJ)": 5.39, "CCSD(T)": 4.49}], "agreement": {"margin": 0.05, "all methods": {"on_each_member's_sign": {"agree": 3, "disagree": 0}, "on_each_pair's_order": {"agree": 3, "disagree": 0}}, "PBE0-D3(BJ) against ωB97M-V": {"on_each_member's_sign": {"agree": 3, "disagree": 0}, "on_each_pair's_order": {"agree": 3, "disagree": 0}, "mean_difference": -0.17, "mean_absolute_difference_as_percent_of_the_mean_size": 6.6, "mean_absolute_difference_in_changes_between_members_as_percent_of_their_mean_size": 10.8}, "r²SCAN-D4 against ωB97M-V": {"on_each_member's_sign": {"agree": 3, "disagree": 0}, "on_each_pair's_order": {"agree": 3, "disagree": 0}, "mean_difference": -0.363, "mean_absolute_difference_as_percent_of_the_mean_size": 13.3, "mean_absolute_difference_in_changes_between_members_as_percent_of_their_mean_size": 27.6}, "B2GP-PLYP-D3(BJ) against ωB97M-V": {"on_each_member's_sign": {"agree": 3, "disagree": 0}, "on_each_pair's_order": {"agree": 3, "disagree": 0}, "mean_difference": 0.22, "mean_absolute_difference_as_percent_of_the_mean_size": 16.5, "mean_absolute_difference_in_changes_between_members_as_percent_of_their_mean_size": 33.4}, "CCSD(T) against ωB97M-V": {"on_each_member's_sign": {"agree": 3, "disagree": 0}, "on_each_pair's_order": {"agree": 3, "disagree": 0}, "mean_difference": -0.113, "mean_absolute_difference_as_percent_of_the_mean_size": 4.8, "mean_absolute_difference_in_changes_between_members_as_percent_of_their_mean_size": 9.3}}}, {"quantity": "the peak of the total cross section for ionisation by electrons, in Å²", "methods_and_checks": ["The binary-encounter-Bethe (BEB) model, on PySCF's Hartree–Fock orbitals with its threshold moved to DFT's ionisation energy, or on G₀W₀'s levels from ωB97X-D3(BJ). Both have core potentials beyond Ne. On 1 measured peak cross section of a transition metal's compound, BEB on Hartree–Fock's levels is off by 0.30 Å² (2.0%), but that is too few to judge."], "members": [{"member": "CoO", "note": "In the reference determinant of B2GP-PLYP-D3(BJ), CoO is a mixture of spins (⟨S²⟩ is 4.24, against 3.75 for a pure quartet), which makes B2GP-PLYP-D3(BJ) less sure.", "BEB on Hartree–Fock's levels": 5.41, "BEB on G₀W₀'s levels": 5.91}, {"member": "CoOBr", "BEB on Hartree–Fock's levels": 7.99, "BEB on G₀W₀'s levels": 8.83}, {"member": "CoOBr2", "BEB on Hartree–Fock's levels": 11.2, "BEB on G₀W₀'s levels": 12.4}], "agreement": {"BEB on G₀W₀'s levels against BEB on Hartree–Fock's levels": {"on_each_member's_sign": {"agree": 3, "disagree": 0}, "on_each_pair's_order": {"agree": 3, "disagree": 0}, "mean_difference": 0.847, "mean_absolute_difference_as_percent_of_the_mean_size": 10.3, "mean_absolute_difference_in_changes_between_members_as_percent_of_their_mean_size": 12.1}}}, {"quantity": "the mean static electronic polarisability, in Å³", "methods_and_checks": ["ωB97M-V without its VV10 term, in PySCF, with all electrons in x2c-TZVPPall and diffuse functions. The polarisability is the electronic part alone, from the dipole in small static fields. The check that follows covers only the members that are marked as within it. On 16 measured polarisabilities (of hydrides, halides, three metallocenes and OsO4), ωB97M-V is off by a mean of 0.31 Å³ (3.6%), which passes the limit of 6% that was set beforehand, as do its trends."], "members": [{"member": "CoO", "note": "In the reference determinant of B2GP-PLYP-D3(BJ), CoO is a mixture of spins (⟨S²⟩ is 4.24, against 3.75 for a pure quartet), which makes B2GP-PLYP-D3(BJ) less sure.", "ωB97M-V": 6.81}, {"member": "CoOBr", "ωB97M-V": 8.34}, {"member": "CoOBr2", "ωB97M-V": 12.9}]}]}